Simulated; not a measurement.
{"series": "Ti in the voids of amorphous Ta–Si–N with about 2.5 to 3 Ta to each Si", "what_changes": "the share of N", "about": "These values are gathered from the members' own records, and the series may have further members that aren't given here. A pair of members is compared in the methods that have both. The methods disagree on it if two put it in opposite orders, each by more than any stated margin, and it's otherwise too close to tell if one is within that margin. Signs are counted likewise. A percentage is null where the mean size is within the margin. Agreement between methods doesn't show that they're right.", "quantities": [{"quantity": "the mean solution energy of an extra atom that was put into a void, against its element, in eV", "methods_and_checks": ["Plane-wave PAW DFT, on paths that a learned potential proposed, in cells of 100 to 120 atoms that learned potentials quenched. The other methods are single points on them, and PBEsol's and RPBE's are scaled to their own volumes. This missed its check. It rests on three loose measurements of Cu's activation energy, with a mark of 25% on average. The last probably includes the energy of solution, and our mean top over the element is 58% under it. We found no value that we could use for amorphous Ta–N, Ta–Si–N, Ti–Si–N, W–N or a carbide. In 32 scored cases in metallic glasses the same barrier was on average 53% off, and too low in all. So these single hops' barriers and rates shouldn't be taken for those of long-range diffusion. No solution energy was checked. Sites differ, so in nitrides and carbides a case's mean solution energy has a standard error of about 0.24 eV (34% of its typical size), and its mean barrier one of 0.23 eV (18%). In other hosts those are 0.16 eV (26%) and 0.18 eV (16%)."], "members": [{"member": "amorphous Ta₇₅Si₂₅", "note": "In 3 of 6 places it took a host atom's site.", "r²SCAN": 0.98, "PBEsol": 0.88, "RPBE": 0.94}, {"member": "amorphous Ta₅₀Si₂₀N₃₀", "note": "In 2 of 6 places it took a host atom's site. Its record has doubts on 2 of 6 places.", "r²SCAN": -1.28, "PBEsol": -1.29, "RPBE": -1.12}, {"member": "amorphous Ta₃₆Si₁₄N₅₀", "note": "Its record has doubts on 3 of 6 places.", "r²SCAN": -1.75, "PBEsol": -2.05, "RPBE": -1.47}], "agreement": {"margin": 0.05, "all methods": {"on_each_member's_sign": {"agree": 3, "disagree": 0}, "on_each_pair's_order": {"agree": 3, "disagree": 0}}, "PBEsol against r²SCAN": {"on_each_member's_sign": {"agree": 3, "disagree": 0}, "on_each_pair's_order": {"agree": 3, "disagree": 0}, "mean_difference": -0.137, "mean_absolute_difference_as_percent_of_the_mean_size": 10.2, "mean_absolute_difference_in_changes_between_members_as_percent_of_their_mean_size": 10.6}, "RPBE against r²SCAN": {"on_each_member's_sign": {"agree": 3, "disagree": 0}, "on_each_pair's_order": {"agree": 3, "disagree": 0}, "mean_difference": 0.133, "mean_absolute_difference_as_percent_of_the_mean_size": 12.0, "mean_absolute_difference_in_changes_between_members_as_percent_of_their_mean_size": 11.7}}}, {"quantity": "the mean barrier of the lowest single hop that was found from where it came to rest, in eV", "methods_and_checks": ["Plane-wave PAW DFT, on paths that a learned potential proposed, in cells of 100 to 120 atoms that learned potentials quenched. The other methods are single points on them, and PBEsol's and RPBE's are scaled to their own volumes. This missed its check. It rests on three loose measurements of Cu's activation energy, with a mark of 25% on average. The last probably includes the energy of solution, and our mean top over the element is 58% under it. We found no value that we could use for amorphous Ta–N, Ta–Si–N, Ti–Si–N, W–N or a carbide. In 32 scored cases in metallic glasses the same barrier was on average 53% off, and too low in all. So these single hops' barriers and rates shouldn't be taken for those of long-range diffusion. No solution energy was checked. Sites differ, so in nitrides and carbides a case's mean solution energy has a standard error of about 0.24 eV (34% of its typical size), and its mean barrier one of 0.23 eV (18%). In other hosts those are 0.16 eV (26%) and 0.18 eV (16%)."], "members": [{"member": "amorphous Ta₇₅Si₂₅", "note": "In 3 of 6 places it took a host atom's site.", "r²SCAN": 1.31, "PBEsol": 1.22, "RPBE": 1.2}, {"member": "amorphous Ta₅₀Si₂₀N₃₀", "note": "In 2 of 6 places it took a host atom's site. Its record has doubts on 2 of 6 places.", "r²SCAN": 1.98, "PBEsol": 2.03, "RPBE": 1.87}, {"member": "amorphous Ta₃₆Si₁₄N₅₀", "note": "Its record has doubts on 3 of 6 places.", "r²SCAN": 1.88, "PBEsol": 1.82, "RPBE": 1.71}], "agreement": {"margin": 0.05, "all methods": {"on_each_member's_sign": {"agree": 3, "disagree": 0}, "on_each_pair's_order": {"agree": 3, "disagree": 0}}, "PBEsol against r²SCAN": {"on_each_member's_sign": {"agree": 3, "disagree": 0}, "on_each_pair's_order": {"agree": 3, "disagree": 0}, "mean_difference": -0.0333, "mean_absolute_difference_as_percent_of_the_mean_size": 3.9, "mean_absolute_difference_in_changes_between_members_as_percent_of_their_mean_size": 20.9}, "RPBE against r²SCAN": {"on_each_member's_sign": {"agree": 3, "disagree": 0}, "on_each_pair's_order": {"agree": 3, "disagree": 0}, "mean_absolute_difference_as_percent_of_the_mean_size": 7.5, "mean_absolute_difference_in_changes_between_members_as_percent_of_their_mean_size": 9.0}}}, {"quantity": "the mean energy at that hop's top, against the guest's element, in eV", "methods_and_checks": ["Plane-wave PAW DFT, on paths that a learned potential proposed, in cells of 100 to 120 atoms that learned potentials quenched. The other methods are single points on them, and PBEsol's and RPBE's are scaled to their own volumes. This missed its check. It rests on three loose measurements of Cu's activation energy, with a mark of 25% on average. The last probably includes the energy of solution, and our mean top over the element is 58% under it. We found no value that we could use for amorphous Ta–N, Ta–Si–N, Ti–Si–N, W–N or a carbide. In 32 scored cases in metallic glasses the same barrier was on average 53% off, and too low in all. So these single hops' barriers and rates shouldn't be taken for those of long-range diffusion. No solution energy was checked. Sites differ, so in nitrides and carbides a case's mean solution energy has a standard error of about 0.24 eV (34% of its typical size), and its mean barrier one of 0.23 eV (18%). In other hosts those are 0.16 eV (26%) and 0.18 eV (16%)."], "members": [{"member": "amorphous Ta₇₅Si₂₅", "note": "In 3 of 6 places it took a host atom's site.", "r²SCAN": 2.29, "PBEsol": 2.1, "RPBE": 2.14}, {"member": "amorphous Ta₅₀Si₂₀N₃₀", "note": "In 2 of 6 places it took a host atom's site. Its record has doubts on 2 of 6 places.", "r²SCAN": 0.69, "PBEsol": 0.74, "RPBE": 0.76}, {"member": "amorphous Ta₃₆Si₁₄N₅₀", "note": "Its record has doubts on 3 of 6 places.", "PBEsol": -0.23, "RPBE": 0.24}]}]}